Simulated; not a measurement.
{"material": "amorphous Si₇₀Al₃₀ oxide", "nominal_atomic_percent": {"Al": 10.53, "O": 64.91, "Si": 24.56}, "how_its_cells_were_made": "The learned potential PET-MAD-S 1.6 cooled 6 melts of about 98 atoms (starting temperature 4300 to 4500 K) at 95 to 99 K/ps, with its pressure corrected to DFT's, to 45% of their starting temperature, and then to 300 K in a few ps. VASP, in r²SCAN+rVV10 without spin, then relaxed each glass's atoms and volume at 0 K. Springs kept the hot anions from pairing. So fast a quench leaves more disorder than a real glass has, and the composition may really crystallise or unmix.", "cell": "Number 2 of 6. One cell's values scatter about the glass's.", "atoms_in_the_cell": {"Al": 10, "O": 63, "Si": 24}, "structure": {"method": "A learned potential's quench, last relaxed in r²SCAN+rVV10 by our DFT code.", "cubic_cell_side_angstrom": 11.073, "positions_angstrom": {"Al": [[1.32, 0.38, 5.67], [8.71, 8.92, 3.76], [6.23, 3.57, 8.26], [7.83, 10.42, 10.15], [5.62, 8.99, 5.2], [7.7, 7.18, 9.52], [5.32, 6.44, 4.28], [9.11, 0.57, 1.9], [8.03, 4.87, 6.61], [4.84, 10.31, 10.98]], "O": [[9.81, 8.01, 0.31], [1.76, 4.83, 8.83], [3.63, 7.47, 1.85], [8.53, 0.44, 6.07], [3.59, 9.9, 2.72], [3.51, 3.25, 0.47], [0.38, 6.18, 10.62], [8.91, 9.08, 6.7], [8.04, 5.71, 10.34], [6.03, 3.31, 1.15], [2.35, 5.36, 1.33], [3.6, 9.57, 10.07], [0.36, 7.17, 2.05], [6.81, 5.75, 3.83], [8.7, 6.44, 6.5], [6.58, 10.38, 7.38], [6.15, 10.97, 9.85], [5.3, 8.14, 3.64], [6.51, 1.88, 8.0], [2.1, 1.43, 6.75], [8.86, 10.79, 3.49], [4.06, 1.25, 3.4], [4.7, 10.44, 5.25], [2.14, 4.95, 6.25], [0.95, 6.16, 4.3], [4.56, 1.93, 5.83], [3.99, 5.95, 7.79], [5.53, 7.33, 5.97], [8.35, 3.21, 10.85], [6.18, 4.93, 6.95], [3.71, 5.87, 4.38], [1.24, 8.61, 10.98], [7.73, 1.49, 1.61], [8.04, 8.37, 2.28], [4.24, 0.67, 8.1], [1.55, 3.06, 2.43], [3.68, 3.33, 7.75], [9.18, 7.61, 8.78], [1.98, 8.43, 8.38], [8.75, 10.39, 0.63], [8.21, 3.94, 2.41], [7.29, 9.53, 4.77], [1.13, 9.88, 6.26], [4.37, 0.58, 0.83], [3.12, 6.99, 10.36], [6.55, 1.02, 4.33], [9.52, 5.82, 3.45], [10.23, 4.35, 9.3], [5.44, 3.89, 9.72], [0.0, 7.57, 6.92], [8.73, 10.83, 8.75], [4.85, 5.53, 0.57], [8.33, 4.07, 5.11], [8.0, 4.06, 8.26], [1.96, 0.6, 1.87], [7.52, 8.65, 10.57], [0.86, 1.09, 4.22], [6.29, 7.14, 8.5], [5.52, 9.2, 1.1], [10.2, 8.2, 4.14], [10.57, 1.39, 1.97], [0.96, 3.63, 11.02], [2.42, 7.6, 5.91]], "Si": [[5.83, 0.48, 8.29], [9.5, 7.63, 7.23], [1.38, 8.41, 6.88], [5.48, 6.4, 7.37], [4.95, 3.96, 0.16], [8.51, 8.73, 0.82], [8.26, 10.43, 7.28], [7.78, 0.08, 4.68], [7.6, 3.03, 1.24], [10.79, 6.82, 3.5], [0.59, 4.76, 9.93], [3.58, 1.83, 7.12], [0.23, 7.48, 0.48], [8.2, 4.9, 3.71], [4.94, 0.87, 4.68], [8.68, 4.37, 9.76], [3.52, 0.36, 2.15], [2.49, 8.44, 9.92], [2.1, 3.77, 1.09], [4.55, 8.7, 2.26], [0.92, 1.55, 2.67], [2.32, 6.14, 5.15], [3.48, 6.35, 0.72], [2.87, 4.76, 7.67]]}}, "density": {"method": "The volume that VASP's r²SCAN+rVV10 gave after the learned potential's quench.", "known_error": "It was 4% from the measured density (root mean square) in 45 oxide glasses and dense films.", "g_per_cm3": 2.39}, "thermal_conductivity": {"method": "Calculated by the harmonic theory of Allen and Feldman, in r²SCAN+rVV10 without spin, by our plane-wave PAW DFT code. That relaxed the cell's atoms again at its volume, to 0.003 eV/Å, and found its force constants by perturbation theory, at 500 eV and Γ. They were interpolated to 4×4×4 wavevectors, with the long-ranged forces of the Born charges. A mode's diffusivity sums its couplings to the others by the heat flux, and we gave that sum's delta function a Gaussian's standard deviation of 1.5 meV, which is four spacings of the lower half of the modes. The modes have Bose–Einstein statistics, and the structure is frozen at every temperature. Anharmonicity, the long free paths of sound waves, any electrons' heat and a film's interfaces are left out.", "known_error": "It usually reads low, and it failed its check on films. For about 55 bulk oxide glasses at room temperature, it gave a median 0.8 of the measured value, and 0.65 to 1.1 for eight in ten. About a quarter of those were measured as diffusivities, which we multiplied by our own heat capacities. For 19 oxide and nitride films the median was 0.8 too, but that range was 0.5 to 1.6, and it predicted the changes between one laboratory's films no better than assuming none. In–Zn and In–Ga–Zn oxides read 0.45 to 0.75, and no oxide of Hf or Zr could be checked. Other temperatures are nearly unchecked, and the cold values can be much lower still, as Si₃N₄'s was at 100 K.", "at_300_k_w_per_m_k": 0.958, "along_x_y_and_z_at_300_k_w_per_m_k": [1.01, 0.83, 1.04], "by_temperature_w_per_m_k": {"100 K": 0.462, "150 K": 0.653, "200 K": 0.787, "250 K": 0.885, "300 K": 0.958, "400 K": 1.06, "500 K": 1.12, "600 K": 1.16}}, "dielectric_response": {"method": "Perturbation theory in r²SCAN+rVV10 by our DFT code, on a shifted 2×2×2 mesh, with the ions' part from the harmonic modes at Γ. One soft mode can dominate that part in a cell.", "known_error": "These weren't themselves checked against measurements. In 356 oxide cells both constants were a median 2% above those of a method in VASP, whose static constant erred by about 25% against measured oxides. That one was 1.6 to 1.8 times too high for five of nine films with much La or Zr, and only 0.4 to 0.6 of the four highest measured constants, those of Nb₂O₅, SrTa₂O₆, LaLuO₃ and a bismuth borate.", "electronic_dielectric_constant": 2.27, "static_dielectric_constant": 4.54, "mean_born_charges_e": {"Al": 2.64, "O": -1.63, "Si": 3.18}}, "run_times": ["r²SCAN+rVV10 relaxation, perturbation theory with a field and Allen–Feldman sums in our DFT code (97 atoms): 357 s on 16 vCPUs (AMD EPYC)."]}